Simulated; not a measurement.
{"formula": "Mg6Rh2Cu", "space_group": "P-3m1", "property": "optical response and colour of a metal", "method": {"name": "r²SCAN", "program": "dft", "known_error": "In our tests on 21 metals, its reflectance near 633 nm missed the measured one by 4 percentage points in the median, but by 19 to 28 in copper, TiN and AuAl₂, and in an earlier test by 38 in VN."}, "notes": ["The spectrum is that of independent particles, without local fields or spin–orbit coupling. The free electrons' damping isn't calculated, but taken as 0.1 eV. The transitions between bands are smeared by 0.1 eV, and their lifetimes, which would smooth peaks and dips, are left out.", "A reflectance is a flat surface's at normal incidence, and the colour is that of its mirror reflection in daylight. They and ε are means over polarisations. The film is free-standing and has that mean ε, and the sunlight is AM1.5G. The sphere is far smaller than the wavelength, and a value for a range is a mean over photon energy. The dip is the lowest clear local minimum from 390 to 750 nm, and its place is only rough.", "The lowest plasmon is taken as the first energy at which ε₁ rises through zero with an ε₂ under 2, or under 5 if that zero is sharp. The strongest peak of energy loss can lie far higher. Over 8 eV ε₁ often grazes zero, so the plasmon can be many eV wide, and another zero could have counted. Its energy hasn't been tested against measurement."], "structure": {"cell": {"a": 4.525, "c": 8.44}, "sites": [["Mg", "2c", 0, 0, 0.2993], ["Mg", "2d", "1/3", "2/3", 0.093], ["Mg", "2d", "1/3", "2/3", 0.4374], ["Rh", "2d", "1/3", "2/3", 0.7644], ["Cu", "1a", 0, 0, 0]], "relaxed_in": "r²SCAN", "starting_structure": "a calculated one from the Alexandria database"}, "values": {"unscreened_plasma_energy_of_free_electrons_eV": 5.45, "least_unscreened_plasma_energy_over_polarisations_eV": 5.11, "polarisation_of_plasmon_and_onset": "none, as they are those of the mean ε", "lowest_plasmon_eV": 12.84, "interband_onset_eV": null, "reflectance_percent": {"450 nm": 56, "550 nm": 51, "633 nm": 53, "650 nm": 54}, "permittivity_at_633_nm": {"ε1": -4.0, "ε2": 13}, "dip_in_reflectance": {"wavelength_nm": 560, "reflectance_percent": 51}, "interband_ε2": {"0.5 eV": 84, "0.75 eV": 40, "1 eV": 23, "1.25 eV": 13, "1.5 eV": 11, "2 eV": 12, "3 eV": 11, "5 eV": 4.6}, "plasmonic_quality_−ε1/ε2_at_633_nm": 0.31, "colour_CIELAB": {"L*": 77, "a*": 2, "b*": -3, "C*": 4}, "sunlight_absorbed_by_an_opaque_piece_percent": 33, "daylight_through_a_10_nm_film_percent": 32, "width_of_hyperbolic_range_eV": 0.0, "absorption_of_a_small_sphere_in_water_um2_per_um3": {"400 to 700 nm": 21, "700 to 1350 nm": 6.2}, "mean_interband_ε2_from_800_to_2500_nm": 29}, "ground_state": {"method": "r²SCAN", "program": "dft", "energy_above_hull_meV_per_atom": 60, "magnetic_order": "none"}, "notes_on_the_results": {"notes": ["The free electrons' plasma energy is 5.45 eV (5.6 across c and 5.1 along c). With the transitions between bands, the lowest plasmon lies at 12.84 eV, where the mean ε₁ rises through zero and ε₂, with the free electrons' part, is 0.73.", "Up to 8 eV, the mean ε₂ of the transitions between bands has a local peak of 14 at 2.5 eV. It is already over 1 at 0.3 eV, the lowest energy that is looked at, so no onset is given. A clear window, in which it stays under 1 just above the plasmon, is looked for only where the plasmon lies under 5 eV.", "At 633 nm, depending on the polarisation, it reflects 56% across c and 47% along c, a contrast of 9 points.", "The absorption of a small sphere of it in water has no strong, clear peak between 0.5 and 5 eV, but rises to 110 μm² per μm³ by 5 eV. The sphere's plasmon needs ε₁ near −3.5 and a small ε₂.", "From 2.14 eV to 2.32 eV, ε₁ is negative for one polarisation and positive for another. But to count as hyperbolic it has to be larger in size than ε₂ in both, and no such range is 0.05 eV wide. Within that stretch it comes nearest at 2.24 eV, where ε is −4.0 + 13i across c and 0.49 + 13i along c."]}, "run_times": {"this_property": ["r²SCAN single point with independent-particle optics (9 atoms, 450 k-points, 114 bands, k·p interpolation between the k-points): 1.7 min on 4 vCPUs (Intel Xeon)."]}}